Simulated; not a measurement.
{"formula": "Ti2FeNiPd2Al2", "space_group": "P-4m2", "property": "orbital make-up of the electronic states", "method": {"name": "r²SCAN, with Löwdin's projections of the states", "program": "our DFT code", "known_error": "In our tests on 61 crystals, our DFT code and VASP agreed within 0.05 eV on a centre and 1 point on a share nine times in ten, but another choice of orbitals often changes a share by 10 to 60% of itself, and typically moves a centre by 0.1 eV, or by 0.3 for an early metal's d and 0.7 for a metal's p."}, "notes": ["Our DFT code projects the states on free atoms' orbitals, made orthogonal by Löwdin's method, and our own script averages over energy, so counts and shares are approximate.", "A shell's centre is the mean energy of the middle 80% of its filled states, over all its element's atoms, and its marks are the means around their 10% and 90% points. Its count includes its share of the bonds, so a formally empty shell has one too.", "Energies are from the Fermi level, and states are counted down to −12 eV, or −17 for Ti 3d and Al 3p. A shell may have gaps between its marks, so its centre is a mean and needn't be a level. Weight in a distant band can pull a mark far out, and the centre too.", "Densities of states are of both spins, and are converged to about 5%, except beside narrow peaks and in dips. Those at the Fermi level are averaged over about 0.1 eV, so beside a steep edge they take in its tail.", "The rest of the states lies in shells that aren't named, such as most elements' outer s, or in no orbital, as between the atoms. Most metals' empty p shells aren't projected on, so their neighbours' counts and shares take in part of that weight.", "The remaining notes are on the crystal's structure and ground state.", "r²SCAN puts the magnetic metals Cr, Fe and Co too low in energy beside many of their compounds, so one that has been made can seem unstable, most of all where that element is among its competing phases.", "r²SCAN can give a metal moments that are too large, or that the real one lacks, and can choose the wrong order."], "structure": {"cell": {"a": 4.272, "c": 6.067}, "sites": [["Ti", "2g", 0, 0.5, 0.2493], ["Fe", "1a", 0, 0, 0], ["Ni", "1c", 0.5, 0.5, 0.5], ["Pd", "1b", 0.5, 0.5, 0], ["Pd", "1d", 0, 0, 0.5], ["Al", "2g", 0, 0.5, 0.7501]], "relaxed_in": "r²SCAN", "starting_structure": "a calculated one from the Open Quantum Materials Database"}, "values": {"filled_shells": {"Ti 3d": {"electrons_per_atom": 2.8, "centre_eV": -2.36, "lower_mark_eV": -5.3, "upper_mark_eV": -0.4}, "Fe 3d": {"electrons_per_atom": 6.9, "centre_eV": -1.83, "lower_mark_eV": -3.7, "upper_mark_eV": -0.7}, "Ni 3d": {"electrons_per_atom": 8.9, "centre_eV": -2.05, "lower_mark_eV": -3.3, "upper_mark_eV": -0.9}, "Pd 4d": {"electrons_per_atom": 9.2, "centre_eV": -4.39, "lower_mark_eV": -5.6, "upper_mark_eV": -2.5}, "Al 3p": {"electrons_per_atom": 2.6, "centre_eV": -3.4, "lower_mark_eV": -6.0, "upper_mark_eV": -0.8}}, "states_at_the_fermi_level_per_eV_per_atom": 0.55, "mean_states_per_eV_per_atom_in_ranges_from_the_fermi_level": {"−1.5 to 0 eV": 0.77, "−0.3 to 0 eV": 0.52, "0 to 0.3 eV": 0.62, "0 to 1.5 eV": 0.79}, "shares_at_the_fermi_level_percent": {"Ti 3d": 39, "Ni 3d": 14, "Pd 4d": 13, "Al 3p": 13, "Fe 3d": 11, "the rest": 10}, "states_at_the_fermi_level_per_eV_per_atom_of_its_element": {"Ti 3d": 0.86, "Fe 3d": 0.48, "Ni 3d": 0.61, "Pd 4d": 0.29, "Al 3p": 0.29}}, "ground_state": {"method": "r²SCAN", "program": "our DFT code", "energy_above_hull_meV_per_atom": 26, "magnetic_order": "antiferromagnetic"}, "notes_on_the_results": {"notes": ["Within 1.5 eV of the Fermi level the density of states, per eV and atom and averaged over about 0.1 eV, is highest (1.58) at −0.95 eV. It stays above half of that from −1.08 to −0.63 eV. Within 1.5 eV of the Fermi level it is lowest (0.41) at +0.65 eV."]}, "run_times": {"this_property": ["Our DFT code, r²SCAN single point with density of states (16 atoms, 6×6×6 k-mesh, 11×11×11 k-mesh for the density of states, spin-polarised): 1.9 min on 16 vCPUs (AMD EPYC)."]}}